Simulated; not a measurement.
{"formula": "Bi2Ge3Te6", "space_group": "R3m", "property": "Raman spectrum", "method": {"name": "harmonic modes at Γ, from force constants by displacements in r²SCAN+rVV10", "program": "The DFT code, with our own scripts for the modes and their symmetries", "known_error": "In our tests on 8 metals, half of 23 measured Raman lines were met within 2.1%, but three were 13 to 15% off."}, "notes": ["Only a few kinds of bond are examined in naming a mode's motion, so it may also stretch others.", "The lines' areas aren't calculated.", "The k-points can move a metal's low modes far: in our tests a denser mesh raised one by half in one metal, and made a large imaginary one real in another.", "The vibrations are calculated without spin–orbit coupling, which can shift them with such heavy atoms.", "The remaining notes are on the crystal's structure and ground state.", "A real form can lie above another if it is made at high pressure or temperature. DFT can also misrank two forms, as r²SCAN puts rutile above anatase, and hcp Co above bcc."], "caution": "Some of these results are doubtful; see the notes after them.", "values": {"lines_allowed_by_symmetry": 20, "strongest_line_cm-1": null, "strongest_line_percent_of_area": null, "strongest_line_efficiency_1e-9_per_cm_per_sr": null, "total_efficiency_1e-9_per_cm_per_sr": null, "lines": [{"frequency_cm-1": 25, "symmetry": "E", "kinetic_energy_and_motion": "Te 51%, Ge 26%, Bi 23%"}, {"frequency_cm-1": 31, "symmetry": "E", "kinetic_energy_and_motion": "Te 50%, Bi 28%, Ge 22%"}, {"frequency_cm-1": 33, "symmetry": "A1", "kinetic_energy_and_motion": "Te 59%, Ge 23%, Bi 18%"}, {"frequency_cm-1": 41, "symmetry": "A1", "kinetic_energy_and_motion": "Te 63%, Ge 26%"}, {"frequency_cm-1": 42, "symmetry": "E", "kinetic_energy_and_motion": "Te 43%, Bi 39%, Ge 18%"}, {"frequency_cm-1": 51, "symmetry": "E", "kinetic_energy_and_motion": "Te 55%, Ge 34%"}, {"frequency_cm-1": 61, "symmetry": "A1", "kinetic_energy_and_motion": "Te 60%, Bi 20%, Ge 19%"}, {"frequency_cm-1": 68, "symmetry": "A1", "kinetic_energy_and_motion": "Te 60%, Bi 25%, Ge 15%"}, {"frequency_cm-1": 81, "symmetry": "E", "kinetic_energy_and_motion": "Te 75%, Bi 23%"}, {"frequency_cm-1": 95, "symmetry": "E", "kinetic_energy_and_motion": "Te 69%, Bi 27%"}, {"frequency_cm-1": 101, "symmetry": "E", "kinetic_energy_and_motion": "Te 81%, Bi 17%"}, {"frequency_cm-1": 114, "symmetry": "A1", "kinetic_energy_and_motion": "Te 95%"}, {"frequency_cm-1": 134, "symmetry": "E", "kinetic_energy_and_motion": "Ge 58%, Te 41%; stretches Ge–Te"}, {"frequency_cm-1": 139, "symmetry": "A1", "kinetic_energy_and_motion": "Te 56%, Bi 42%"}, {"frequency_cm-1": 146, "symmetry": "A1", "kinetic_energy_and_motion": "Te 52%, Bi 47%"}, {"frequency_cm-1": 146, "symmetry": "E", "kinetic_energy_and_motion": "Ge 60%, Te 40%; stretches Ge–Te"}, {"frequency_cm-1": 150, "symmetry": "E", "kinetic_energy_and_motion": "Ge 59%, Te 41%; stretches Ge–Te"}, {"frequency_cm-1": 177, "symmetry": "A1", "kinetic_energy_and_motion": "Ge 63%, Te 35%; stretches Ge–Te"}, {"frequency_cm-1": 187, "symmetry": "A1", "kinetic_energy_and_motion": "Ge 68%, Te 32%; stretches Ge–Te"}, {"frequency_cm-1": 188, "symmetry": "A1", "kinetic_energy_and_motion": "Ge 66%, Te 33%; stretches Ge–Te"}], "optical_modes_by_where_symmetry_allows_them": {"Raman and infrared": "10A1 + 10E"}}, "structure": {"cell": {"a": 4.242, "c": 64.66}, "sites": [["Bi", "3a", 0, 0, 0], ["Bi", "3a", 0, 0, 0.2679], ["Ge", "3a", 0, 0, 0.4504], ["Ge", "3a", 0, 0, 0.5398], ["Ge", "3a", 0, 0, 0.7281], ["Te", "3a", 0, 0, 0.0831], ["Te", "3a", 0, 0, 0.185], ["Te", "3a", 0, 0, 0.3615], ["Te", "3a", 0, 0, 0.6343], ["Te", "3a", 0, 0, 0.8051], ["Te", "3a", 0, 0, 0.9067]], "relaxed_in": "r²SCAN+rVV10", "starting_structure": "a calculated one from the Materials Project"}, "ground_state": {"method": "r²SCAN+rVV10", "program": "dft", "energy_above_hull_meV_per_atom": 58, "magnetic_order": "none"}, "notes_on_the_results": {"notes": ["In r²SCAN+rVV10 the crystal has no gap, so any laser would be in resonance.", "A separate calculation of its harmonic spectrum, by frozen waves, found no imaginary mode at its own wavevectors.", "The remaining notes are on the crystal's structure and ground state.", "Another structure of this formula, one built by analogy with a form of Ge₃As₂Te₆, in space group R-3m, lies 15 meV per atom below the crystal.", "The ground state's bands, in r²SCAN+rVV10, touch or overlap only slightly, and that functional can close a real gap."]}, "run_times": {"this_property": ["r²SCAN+rVV10 finite-difference Γ-point phonons with their ground state (11 atoms, 361 k-points): 22 min on 16 vCPUs (AMD EPYC)."]}}